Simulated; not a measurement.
{"formula": "ThBC", "space_group": "P4_122", "property": "orbital make-up of the electronic states", "method": {"name": "r²SCAN, with Löwdin's projections of the states", "program": "our DFT code", "known_error": "In our tests on 61 crystals, our DFT code and VASP agreed within 0.05 eV on a centre and 1 point on a share nine times in ten, but another choice of orbitals often changes a share by 10 to 60% of itself, and typically moves a centre by 0.1 eV, or by 0.3 for an early metal's d and 0.7 for a metal's p."}, "notes": ["Our DFT code projects the states on free atoms' orbitals, made orthogonal by Löwdin's method, and our own script averages over energy, so counts and shares are approximate.", "A shell's centre is the mean energy of the middle 80% of its filled states, over all its element's atoms, and its marks are the means around their 10% and 90% points. Its count includes its share of the bonds, so a formally empty shell has one too.", "Energies are from the Fermi level, and states are counted down to −12 eV, or −17 for Th 6d, B 2p and C 2p. A shell may have gaps between its marks, so its centre is a mean and needn't be a level. Weight in a distant band can pull a mark far out, and the centre too.", "Densities of states are of both spins, and are converged to about 5%, except beside narrow peaks and in dips. Those at the Fermi level are averaged over about 0.1 eV, so beside a steep edge they take in its tail.", "The rest of the states lies in shells that aren't named, such as most elements' outer s, or in no orbital, as between the atoms. Most metals' empty p shells aren't projected on, so their neighbours' counts and shares take in part of that weight.", "The d shell of Th is wide enough to take in part of the neighbours' states, so its weight in the filled states and at the Fermi level can be too high.", "The f shell of Th is empty in the free atom, so its count is mixed in from other states, and its weight in the filled states and at the Fermi level depends much on the projection.", "These states are calculated without spin–orbit coupling, which would split Th 5f and Th 6d."], "structure": {"cell": {"a": 3.791, "c": 25.366}, "sites": [["Th", "8d", 0.1875, 0.3072, 0.0707], ["B", "8d", 0.196, 0.3512, 0.2269], ["C", "8d", 0.185, 0.3062, 0.1683]], "relaxed_in": "r²SCAN", "starting_structure": "a calculated one from the Materials Project"}, "values": {"filled_shells": {"Th 6d": {"electrons_per_atom": 2.3, "centre_eV": null, "lower_mark_eV": null, "upper_mark_eV": -0.6}, "Th 5f": {"electrons_per_atom": 0.6, "centre_eV": -2.04, "lower_mark_eV": -6.2, "upper_mark_eV": -0.2}, "B 2p": {"electrons_per_atom": 2.3, "centre_eV": null, "lower_mark_eV": null, "upper_mark_eV": -0.9}, "C 2p": {"electrons_per_atom": 3.1, "centre_eV": -3.17, "lower_mark_eV": -5.8, "upper_mark_eV": -1.1}}, "states_at_the_fermi_level_per_eV_per_atom": 0.33, "mean_states_per_eV_per_atom_in_ranges_from_the_fermi_level": {"−1.5 to 0 eV": 0.38, "−0.3 to 0 eV": 0.39, "0 to 0.3 eV": 0.29, "0 to 1.5 eV": 0.35}, "shares_at_the_fermi_level_percent": {"Th 6d": 34, "Th 5f": 22, "B 2p": 22, "C 2p": 17, "the rest": 5}, "states_at_the_fermi_level_per_eV_per_atom_of_its_element": {"Th 6d": 0.33, "Th 5f": 0.22, "B 2p": 0.21, "C 2p": 0.17}}, "ground_state": {"method": "r²SCAN", "program": "our DFT code", "energy_above_hull_meV_per_atom": 0, "magnetic_order": "none"}, "notes_on_the_results": {"notes": ["Part of Th 6d lies far down, among the s bands, which pull its lower mark down to −9.4 eV, and can pull its centre too, which comes out at −3.24 eV, so neither is given as a value.", "Part of B 2p lies far down, among the s bands, which pull its lower mark down to −9.5 eV, and can pull its centre too, which comes out at −4.19 eV, so neither is given as a value.", "Within 1.5 eV of the Fermi level the density of states, per eV and atom and averaged over about 0.1 eV, is highest (0.50) at the upper end of that range. Within 1.5 eV of the Fermi level it is lowest (0.28) at +0.30 eV."]}, "run_times": {"this_property": ["Our DFT code, r²SCAN single point with density of states (24 atoms, 243 k-points, 867-point k-mesh for the density of states): 96 s on 16 vCPUs (AMD EPYC)."]}}